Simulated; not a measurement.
{"formula": "LiH", "space_group": "Fm-3m", "property": "relaxed structure and ground state", "method": {"name": "LAK", "program": "VASP 6.6.1", "in_general": "The crystal is relaxed with density functional theory in VASP, a plane-wave PAW code, using LAK, a meta-GGA functional, with spin. DFT starts from a learned potential's guess (PET-MAD or PET-OMat) where that lies near the starting structure, and from the starting structure too where the guess goes far. A few collinear magnetic orders are tried wherever a moment survives, and the relaxation keeps the starting symmetry unless such an order lowers it. All this is at 0 K, for perfectly ordered crystals, without zero-point energy, spin–orbit coupling, a Hubbard U or long-range dispersion forces. VASP gives the energies, forces and stresses, and our own optimiser moves the atoms and the cell, with the stress corrected for the finite cutoff."}, "structure": {"cell": {"a": 4.02}, "sites": [["Li", "4a", 0, 0, 0], ["H", "4b", 0.5, 0.5, 0.5]], "relaxed_in": "LAK", "starting_structure": "a measured one, of the deuterated compound, from the Crystallography Open Database", "before_relaxation": {"space_group": "Fm-3m", "cell": {"a": 4.074}, "sites": [["Li", "4a", 0, 0, 0], ["H", "4b", 0.5, 0.5, 0.5]]}}, "values": {"volume_Å3_per_atom": 8.12, "density_g_per_cm3": 0.81, "formation_energy_eV_per_atom": -0.47, "band_gap_eV": 3.92, "least_direct_gap_eV": 3.92, "magnetic_order": "none"}, "measured": ["Measured at an unlisted temperature: a = 4.074 Å (Wu et al., Acta Crystallographica B, 2007; COD 2102764). That crystal had deuterium in place of hydrogen. The relaxed volume is 3.9% smaller."], "notes_on_the_results": {"notes": ["Relaxed LiH: space group Fm-3m, 2 atoms in the primitive cell, 8.12 Å³ per atom, 0.81 g/cm³", "Neighbours: Li has 6 H at 2.01 Å [LiH₆ octahedron]. H has 6 Li at 2.01 Å. The shortest Li–Li distance is 2.84 Å.", "Formation energy: −0.470 eV per atom, from bcc Li (space group Im-3m) and H₂ molecules.", "Magnetism: no moments survive from a start with parallel spins.", "Band gap (LAK): 3.92 eV, direct, at X."]}, "run_times": {"this_calculation": ["VASP, LAK single point, 2 runs (2 atoms): 22 s (11×11×11 k-mesh) and 30 s (7×7×7 k-mesh, spin-polarised, light settings) on 4 vCPUs (AMD EPYC).", "The learned potential PET-OMat, finite-difference Hessian to precondition DFT's relaxation (2 atoms): 9 s on 4 vCPUs (AMD EPYC).", "VASP, LAK relaxation (2 atoms, 7×7×7 k-mesh, 3 steps): 47 s on 4 vCPUs (AMD EPYC).", "VASP, LAK single point with band energies (2 atoms, 8×8×8 k-mesh, bands at 145 k-points): 50 s on 4 vCPUs (AMD EPYC).", "Together these used 11 vCPU-minutes."]}}